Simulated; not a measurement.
{"formula": "Tl3BrCl2", "space_group": "Immm", "property": "band gap", "method": {"name": "HSE06, without phonons or spin–orbit coupling, but for the values that name the coupling", "program": "dft", "known_error": "In our tests on ten halides of Tl or Pb, HSE06 without spin–orbit coupling missed the measured gap by 0.3 eV on average, either way."}, "notes": ["The change that spin–orbit coupling makes to the gap is from HSE06 made self-consistent with it.", "In our tests on five halides of Tl or Pb, HSE06's gap with the coupling was 0.4 to 1.0 eV narrower than the measured one.", "Coordinates of k are in the reciprocal axes of the conventional cell."], "structure": {"cell": {"a": 4.561, "b": 6.453, "c": 13.636}, "sites": [["Tl", "2a", 0, 0, 0], ["Tl", "4i", 0, 0, 0.3252], ["Br", "2d", 0.5, 0, 0.5], ["Cl", "4j", 0.5, 0, 0.164]], "relaxed_in": "r²SCAN+rVV10", "starting_structure": "a calculated one from the Alexandria database"}, "values": {"band_gap_eV": 2.87, "gap_type": "direct", "valence_top_at": "zone-boundary point k = (0.5, 0.5, 0)", "conduction_bottom_at": "zone-boundary point k = (0.5, 0.5, 0)", "least_direct_gap_eV": 2.87, "band_gap_with_spin_orbit_eV": 2.65, "least_direct_gap_with_spin_orbit_eV": 2.65}, "ground_state": {"method": "r²SCAN+rVV10", "program": "dft", "energy_above_hull_meV_per_atom": 40, "band_gap_eV": 2.4, "band_gap_with_spin_orbit_eV": 2.18, "magnetic_order": "none"}, "run_times": {"this_property": ["HSE06 single point with band energies, 2 runs (6 atoms): 5 s (32 k-points, bands at 1 k-point) and 9 s (48 k-points, bands at 3 k-points) on 16 vCPUs.", "HSE06+SOC single point with band energies (6 atoms, 32 k-points, bands at 1 k-point): 20 s on 16 vCPUs (AMD EPYC).", "Together these used 9.1 vCPU-minutes."]}}